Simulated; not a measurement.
{"layers_of": "CN", "formula": "CN", "series": "Only the coverage changes.", "face": "Ir(111)", "about": "Part of a network of reactions for the thermal atomic layer deposition of Ir on itself. The slab was cut from the crystal at rev-vdW-DF2's lattice (a = 3.859 Å), and is 11.1 Å thick, with its lowest 67% of atoms held. In rev-vdW-DF2's tests of this slab with Cl, CO and an adatom, a finer k-mesh than the energies' moved an energy of adsorption by up to 0.02 eV (1.0%), a wider cell (where the site was the same) by 0.05 eV (2.3%), and more held layers by 0.06 eV (2.9%), where the percentages are of those energies' mean size.", "method": "Plane-wave PAW DFT in our DFT code. rev-vdW-DF2 made the structures and vibrations, from starts that learned potentials proposed, and r²SCAN+rVV10, optB88-vdW and RPBE are single points on those structures. optB88-vdW is close kin to rev-vdW-DF2, so their agreement shows little. RPBE has no dispersion, so it binds large fragments too weakly, to the slab and to each other. A star marks what is adsorbed. Energies are electronic, with no zero-point energy unless they say so. PET-MAD ran with D3 dispersion. The slab is Ir96, with its lowest 64 atoms held, in a cell of 1.03 nm² by 27.5 Å, with a dipole correction. Its k-mesh is 2×2 shifted for structures and 3×3 shifted for energies, which are extrapolated from a Gaussian smearing of 0.2 eV. Each energy had a search for lower electronic states. rev-vdW-DF2's also tested for a magnet, and the other methods have spin only where it found one. Each layer is the lowest that was found with every copy whole and touching the slab, and with no atom of the slab over about 1.8 Å from its site. It has to repeat with the cell, so an order that doesn't fit is missed. Copies may not come within bonding distance, of about 1.25 single bonds, except by metal, Si or B atoms, or as bare P. Nothing here tests a layer against breaking up, or against a compound of the film.", "known_errors": ["Against 9 binding energies of H, O and small molecules on Ru, Rh and Ir, derived from measurements, the mean absolute error was 0.33 eV (29% of the mean size) in rev-vdW-DF2, 0.49 (43%) in r²SCAN+rVV10, 0.33 (29%) in optB88-vdW and 0.29 (25%) in RPBE. In rev-vdW-DF2, all of them were too strong. RPBE's error is mostly that of NH₃ and two alkanes, which it binds too weakly or not at all. In rev-vdW-DF2, 7 differences between them of over 0.2 eV (0.61 on average) were 25% off, and 100% had the right sign. So rev-vdW-DF2 missed our pass mark (0.2 eV and 25%, with differences under 50% off and 85% right in sign). Trends between faces are barely tested. No measured case had a halogen, a precursor or a large ligand, or was on Mo or a compound.", "Against the 7 densest layers seen in vacuum on Ru and Rh, the mean absolute error was 0.10 of a layer (17% of the mean size) in rev-vdW-DF2, 0.14 (23%) in r²SCAN+rVV10, 0.10 (17%) in optB88-vdW and 0.08 (14%) in RPBE. Ours end where one more molecule binds by under 30 kT, partly at assumed temperatures, and Cl's and Br's were 56% and 31% too dense in rev-vdW-DF2, though slow sticking may limit the measured ones. Against 2 measured falls of binding with coverage on Ru, the mean absolute error was 0.18 eV (41% of the mean size) in rev-vdW-DF2, 0.15 (34%) in r²SCAN+rVV10, 0.18 (40%) in optB88-vdW and 0.07 (16%) in RPBE. So rev-vdW-DF2 met our pass mark (20% in the layers, and 0.2 eV and 50% in the falls). No measured case was of a large ligand, or on Mo or a compound.", "For 42 random fragments and faces, a search twice as long from another seed differed by 0.010 eV a copy on average over 216 counts (4% of their mean change with coverage), and 0.24 at worst, where no atom of the slab had moved by over 0.8 Å. Where one had, it was 0.037 eV a copy on average over 69 counts (11% of their mean change with coverage), and 0.23 at worst.", "In 54 random cases with no spin in the narrower cells, VASP's r²SCAN+rVV10 gave the changes in a copy's mean energy with coverage within 0.011 eV of this program's on average (2.4% of their mean size), and 0.05 eV at worst."], "search": "At each count the learned potential PET-MAD began 64 to 96 relaxations, of ordered and random arrangements and of changes to the lowest. Another learned potential also ranked the lowest, with short anneals. DFT relaxed up to 5 of each count, and a lower one may exist.", "reaction": "CH4(g) + NH3(g) → CN* + 3.5 H2(g)", "how_to_read": "A further copy's energy is the mean for those added since the row before. Structures have z from the clean slab's highest atom. Only the last listed copy vibrates, with everything else still, and it needn't be a typical one.", "clean_face_in_rev-vdW-DF2": {"sides_Å": [[10.91, 0.0], [-5.46, 9.45]], "repeats_of_its_smallest_cell": 16, "work_function_eV": 5.75, "highest_atoms_Å": "Ir 0.00 0.00 -2.18; Ir -1.36 2.36 -2.18; Ir -2.72 4.72 -2.18; Ir -4.09 7.09 -2.18; Ir 2.73 0.00 -2.18; Ir 1.37 2.36 -2.18; Ir 0.00 4.72 -2.18; Ir -1.36 7.09 -2.18; Ir 5.46 0.00 -2.18; Ir 4.10 2.36 -2.18; Ir 2.73 4.72 -2.18; Ir 1.37 7.09 -2.18; Ir 8.19 0.00 -2.18; Ir 6.83 2.36 -2.18; Ir 5.46 4.72 -2.18; Ir 4.10 7.09 -2.18; Ir 0.01 1.57 0.00; Ir -1.35 3.93 0.00; Ir -2.72 6.29 0.00; Ir -4.08 8.66 0.00; Ir 2.74 1.57 0.00; Ir 1.38 3.93 0.00; Ir 0.01 6.29 0.00; Ir -1.35 8.66 0.00; Ir 5.47 1.57 0.00; Ir 4.11 3.93 0.00; Ir 2.74 6.29 0.00; Ir 1.38 8.66 0.00; Ir 8.20 1.57 0.00; Ir 6.83 3.93 0.00; Ir 5.47 6.29 0.00; Ir 4.11 8.66 0.00"}, "layers": [{"copies": 1, "per_nm²": 1.0, "each_further_copy_eV": {"rev-vdW-DF2": 2.42, "r²SCAN+rVV10": 2.55, "optB88-vdW": 2.37, "RPBE": 2.95, "range": "0.58 eV, 23% of their mean size (0.18 eV without RPBE)", "signs": "agree"}, "in_rev-vdW-DF2": {"copies_by_their_bonds": {"C to 2 Ir; N to 1 Ir": 1}, "bonds_to_the_slab_Å": {"C–Ir": "1.95 to 2.27", "N–Ir": "2.33"}, "mean_bader_charge_e": -0.5, "work_function_eV": 6.03, "largest_move_of_a_slab_atom_Å": 0.11, "the_last_copy's_wavenumbers_cm-1": "76 197 297 315 467 1833", "structure_Å": "C 1.59 6.21 1.64; N 0.59 6.20 2.31"}}, {"copies": 2, "per_nm²": 1.9, "each_further_copy_eV": {"rev-vdW-DF2": 2.43, "r²SCAN+rVV10": 2.56, "optB88-vdW": 2.37, "RPBE": 2.97, "range": "0.60 eV, 23% of their mean size (0.19 eV without RPBE)", "signs": "agree"}, "mean_of_all_copies_eV": {"rev-vdW-DF2": 2.42, "r²SCAN+rVV10": 2.56, "optB88-vdW": 2.37, "RPBE": 2.96}, "in_rev-vdW-DF2": {"copies_by_their_bonds": {"C to 2 Ir; N to 1 Ir": 2}, "bonds_to_the_slab_Å": {"C–Ir": "1.95 to 2.28", "N–Ir": "2.33"}, "to_the_nearest_other_copy_Å": "4.49", "mean_bader_charge_e": -0.48, "work_function_eV": 6.28, "largest_move_of_a_slab_atom_Å": 0.1, "the_last_copy's_wavenumbers_cm-1": "79 198 299 320 473 1836", "structure_Å": "C 7.68 2.61 1.65; N 7.17 3.48 2.31; C 4.95 7.33 1.65; N 4.44 8.21 2.31"}}, {"copies": 4, "per_nm²": 3.9, "each_further_copy_eV": {"rev-vdW-DF2": 2.52, "r²SCAN+rVV10": 2.67, "optB88-vdW": 2.46, "RPBE": 3.08, "range": "0.62 eV, 23% of their mean size (0.21 eV without RPBE)", "signs": "agree"}, "mean_of_all_copies_eV": {"rev-vdW-DF2": 2.47, "r²SCAN+rVV10": 2.61, "optB88-vdW": 2.41, "RPBE": 3.02}, "in_rev-vdW-DF2": {"copies_by_their_bonds": {"C to 2 Ir; N to 1 Ir": 4}, "bonds_to_the_slab_Å": {"C–Ir": "1.95 to 2.28", "N–Ir": "2.33 to 2.34"}, "to_the_nearest_other_copy_Å": "3.60", "mean_bader_charge_e": -0.45, "work_function_eV": 6.7, "largest_move_of_a_slab_atom_Å": 0.11, "the_last_copy's_wavenumbers_cm-1": "86 191 298 308 471 1846", "structure_Å": "C -2.09 5.31 1.65; N -1.61 4.43 2.30; C 0.24 8.61 1.66; N -0.78 8.62 2.31; C 6.09 10.04 1.65; N 6.58 9.15 2.30; C 2.97 3.88 1.66; N 1.95 3.89 2.31"}}, {"copies": 6, "per_nm²": 5.8, "each_further_copy_eV": {"rev-vdW-DF2": 2.62, "r²SCAN+rVV10": 2.76, "optB88-vdW": 2.56, "RPBE": 3.27, "range": "0.71 eV, 25% of their mean size (0.20 eV without RPBE)", "signs": "agree"}, "mean_of_all_copies_eV": {"rev-vdW-DF2": 2.52, "r²SCAN+rVV10": 2.66, "optB88-vdW": 2.46, "RPBE": 3.1}, "in_rev-vdW-DF2": {"copies_by_their_bonds": {"C to 2 Ir; N to 1 Ir": 6}, "bonds_to_the_slab_Å": {"C–Ir": "1.95 to 2.29", "N–Ir": "2.34 to 2.38"}, "to_the_nearest_other_copy_Å": "3.10 to 3.35", "mean_bader_charge_e": -0.43, "work_function_eV": 7.05, "largest_move_of_a_slab_atom_Å": 0.09, "the_last_copy's_wavenumbers_cm-1": "98 171 302 303 468 1877", "structure_Å": "C -0.61 7.78 1.64; N -0.05 6.93 2.29; C 5.15 2.69 1.61; N 4.73 3.62 2.26; C 3.17 7.39 1.65; N 3.65 8.28 2.30; C 1.77 2.85 1.65; N 2.15 1.90 2.28; C 8.95 2.99 1.66; N 8.44 2.11 2.31; C 6.61 6.25 1.65; N 7.60 6.23 2.33"}}, {"copies": 7, "per_nm²": 6.8, "each_further_copy_eV": {"rev-vdW-DF2": 2.91, "r²SCAN+rVV10": 3.17, "optB88-vdW": 2.78, "RPBE": 3.42, "range": "0.64 eV, 21% of their mean size (0.39 eV without RPBE)", "signs": "agree"}, "mean_of_all_copies_eV": {"rev-vdW-DF2": 2.58, "r²SCAN+rVV10": 2.74, "optB88-vdW": 2.51, "RPBE": 3.15}, "in_rev-vdW-DF2": {"copies_by_their_bonds": {"C to 2 Ir; N to 1 Ir": 6, "C to 1 Ir": 1}, "bonds_to_the_slab_Å": {"C–Ir": "1.95 to 2.29", "N–Ir": "2.33 to 2.35"}, "to_the_nearest_other_copy_Å": "3.24 to 3.34", "mean_bader_charge_e": -0.4, "work_function_eV": 7.6, "largest_move_of_a_slab_atom_Å": 0.1, "the_last_copy_is_bonded": "C to 2 Ir; N to 1 Ir", "the_last_copy's_wavenumbers_cm-1": "109 188 285 305 467 1861", "structure_Å": "C 2.11 0.63 1.66; N 1.58 -0.25 2.29; C 7.25 5.01 1.65; N 7.71 5.93 2.27; C -0.22 3.75 1.64; N 0.79 3.67 2.28; C 5.43 1.48 2.05; N 5.40 1.36 3.22; C 3.48 5.41 1.64; N 4.03 4.58 2.30; C 9.17 0.28 1.64; N 8.74 1.20 2.28; C 0.67 7.75 1.65; N 0.10 6.90 2.28"}}, {"copies": 8, "per_nm²": 7.8, "each_further_copy_eV": {"rev-vdW-DF2": 3.28, "r²SCAN+rVV10": 3.59, "optB88-vdW": 3.17, "RPBE": 3.93, "range": "0.76 eV, 22% of their mean size (0.42 eV without RPBE)", "signs": "agree"}, "mean_of_all_copies_eV": {"rev-vdW-DF2": 2.67, "r²SCAN+rVV10": 2.84, "optB88-vdW": 2.59, "RPBE": 3.24}, "in_rev-vdW-DF2": {"copies_by_their_bonds": {"C to 2 Ir; N to 1 Ir": 6, "C to 1 Ir": 2}, "bonds_to_the_slab_Å": {"C–Ir": "1.95 to 2.31", "N–Ir": "2.30 to 2.40"}, "to_the_nearest_other_copy_Å": "2.88 to 3.19", "mean_bader_charge_e": -0.37, "work_function_eV": 8.06, "largest_move_of_a_slab_atom_Å": 0.1, "the_last_copy_is_bonded": "C to 2 Ir; N to 1 Ir", "the_last_copy's_wavenumbers_cm-1": "158 169 281 322 467 1870", "structure_Å": "C -1.96 3.01 1.67; N -2.49 2.15 2.32; C 5.98 0.57 1.67; N 6.46 -0.35 2.28; C 6.41 5.00 1.62; N 5.95 5.89 2.29; C 1.63 1.77 1.63; N 0.64 1.85 2.32; C 4.11 8.61 2.05; N 4.11 8.57 3.22; C -0.09 6.11 2.03; N -0.18 5.97 3.19; C 3.09 5.21 1.64; N 3.48 4.25 2.26; C -2.48 8.40 1.61; N -3.48 8.36 2.28"}}, {"copies": 10, "per_nm²": 9.7, "each_further_copy_eV": {"rev-vdW-DF2": 3.67, "r²SCAN+rVV10": 4.09, "optB88-vdW": 3.7, "RPBE": 4.44, "range": "0.77 eV, 19% of their mean size (0.42 eV without RPBE)", "signs": "agree"}, "mean_of_all_copies_eV": {"rev-vdW-DF2": 2.87, "r²SCAN+rVV10": 3.09, "optB88-vdW": 2.81, "RPBE": 3.48}, "in_rev-vdW-DF2": {"copies_by_their_bonds": {"C to 3 Ir; N to 1 Ir": 6, "C to 1 Ir": 4}, "bonds_to_the_slab_Å": {"C–Ir": "1.94 to 2.18", "N–Ir": "2.28"}, "to_the_nearest_other_copy_Å": "2.79 to 3.18", "mean_bader_charge_e": -0.34, "work_function_eV": 8.55, "largest_move_of_a_slab_atom_Å": 0.09, "the_last_copy_is_bonded": "C to 3 Ir; N to 1 Ir", "the_last_copy's_wavenumbers_cm-1": "176 224 268 326 472 1660", "structure_Å": "C 5.48 4.71 1.46; N 6.32 4.23 2.21; C 8.21 0.01 1.46; N 8.19 0.98 2.21; C 2.75 6.29 2.01; N 2.76 6.28 3.18; C 0.03 1.56 1.98; N 0.04 1.55 3.16; C -2.71 6.30 1.99; N -2.71 6.31 3.17; C 5.45 7.89 1.47; N 6.31 8.34 2.22; C 0.00 4.70 1.46; N -0.85 4.23 2.21; C 0.02 7.87 1.47; N -0.82 8.35 2.21; C 5.47 1.56 1.99; N 5.46 1.55 3.17; C 2.71 3.15 1.47; N 2.75 2.18 2.22"}}, {"copies": 11, "per_nm²": 10.7, "each_further_copy_eV": {"rev-vdW-DF2": 3.71, "r²SCAN+rVV10": 4.13, "optB88-vdW": 3.4, "RPBE": 4.21, "range": "0.81 eV, 21% of their mean size (0.73 eV without RPBE)", "signs": "agree"}, "mean_of_all_copies_eV": {"rev-vdW-DF2": 2.94, "r²SCAN+rVV10": 3.19, "optB88-vdW": 2.87, "RPBE": 3.55}, "in_rev-vdW-DF2": {"copies_by_their_bonds": {"C to 1 Ir": 6, "C to 3 Ir; N to 1 Ir": 3, "C to 2 Ir; N to 1 Ir": 1, "C to 3 Ir": 1}, "bonds_to_the_slab_Å": {"C–Ir": "1.94 to 2.29", "N–Ir": "2.26 to 2.31"}, "to_the_nearest_other_copy_Å": "2.77 to 2.87", "mean_bader_charge_e": -0.3, "work_function_eV": 9.11, "largest_move_of_a_slab_atom_Å": 0.1, "the_last_copy_is_bonded": "C to 1 Ir", "the_last_copy's_wavenumbers_cm-1": "91 156 334 367 439 2054", "structure_Å": "C 4.14 8.79 2.00; N 4.16 9.00 3.16; C 2.64 6.32 2.04; N 2.55 6.34 3.21; C 1.37 0.82 1.44; N 1.39 -0.15 2.19; C 4.11 2.36 1.45; N 4.11 3.34 2.19; C -1.59 5.97 1.61; N -0.56 5.94 2.24; C -1.33 8.78 2.00; N -1.32 8.93 3.16; C -1.35 2.29 1.53; N -1.35 2.63 2.68; C 6.79 0.81 1.45; N 6.86 -0.17 2.19; C 1.36 3.75 2.00; N 1.35 3.48 3.14; C 6.90 3.78 2.00; N 6.94 3.55 3.15; C 5.69 6.35 2.03; N 5.87 6.40 3.19"}}, {"copies": 12, "per_nm²": 11.6, "each_further_copy_eV": {"rev-vdW-DF2": 3.95, "r²SCAN+rVV10": 4.33, "optB88-vdW": 3.83, "RPBE": 4.75, "range": "0.92 eV, 22% of their mean size (0.50 eV without RPBE)", "signs": "agree"}, "mean_of_all_copies_eV": {"rev-vdW-DF2": 3.03, "r²SCAN+rVV10": 3.28, "optB88-vdW": 2.95, "RPBE": 3.65}, "in_rev-vdW-DF2": {"copies_by_their_bonds": {"C to 1 Ir": 8, "C to 3 Ir; N to 1 Ir": 4}, "bonds_to_the_slab_Å": {"C–Ir": "1.93 to 2.19", "N–Ir": "2.27"}, "to_the_nearest_other_copy_Å": "2.73 to 2.76", "mean_bader_charge_e": -0.27, "work_function_eV": 9.23, "largest_move_of_a_slab_atom_Å": 0.1, "the_last_copy_is_bonded": "C to 1 Ir", "the_last_copy's_wavenumbers_cm-1": "124 168 358 390 441 1997", "structure_Å": "C -4.08 8.65 2.03; N -4.08 8.65 3.21; C 5.44 3.18 1.45; N 5.47 2.20 2.19; C 8.20 1.79 2.00; N 8.21 2.08 3.14; C 2.75 1.79 2.00; N 2.76 2.08 3.14; C 1.38 8.65 2.03; N 1.38 8.65 3.21; C 0.00 6.05 1.99; N -0.01 5.74 3.12; C -0.01 3.18 1.45; N 0.01 2.20 2.19; C -1.35 8.65 2.03; N -1.35 8.65 3.21; C -2.71 4.71 1.43; N -2.73 5.68 2.18; C 2.74 4.70 1.43; N 2.73 5.68 2.18; C 5.46 6.05 1.99; N 5.45 5.74 3.12; C 4.10 8.65 2.03; N 4.11 8.65 3.21"}}, {"copies": 16, "per_nm²": 15.5, "each_further_copy_eV": {"rev-vdW-DF2": 4.65, "r²SCAN+rVV10": 5.08, "optB88-vdW": 4.49, "RPBE": 5.54, "range": "1.05 eV, 21% of their mean size (0.59 eV without RPBE)", "signs": "agree"}, "mean_of_all_copies_eV": {"rev-vdW-DF2": 3.43, "r²SCAN+rVV10": 3.73, "optB88-vdW": 3.33, "RPBE": 4.12}, "in_rev-vdW-DF2": {"copies_by_their_bonds": {"C to 1 Ir": 16}, "bonds_to_the_slab_Å": {"C–Ir": "1.92"}, "to_the_nearest_other_copy_Å": "2.73", "mean_bader_charge_e": -0.17, "work_function_eV": 9.54, "largest_move_of_a_slab_atom_Å": 0.07, "the_last_copy's_wavenumbers_cm-1": "201 204 407 409 443 1956", "structure_Å": "C 1.38 8.66 1.99; N 1.38 8.66 3.17; C 0.01 6.29 1.99; N 0.01 6.30 3.17; C 5.47 1.57 1.99; N 5.47 1.57 3.17; C 5.47 6.29 1.99; N 5.47 6.30 3.17; C 0.01 1.57 1.99; N 0.01 1.57 3.17; C 2.74 6.29 1.99; N 2.74 6.30 3.17; C 1.38 3.93 1.99; N 1.38 3.93 3.17; C 4.11 8.66 1.99; N 4.11 8.66 3.17; C 8.20 1.57 1.99; N 8.20 1.57 3.17; C -1.35 3.93 1.99; N -1.35 3.93 3.17; C 4.11 3.93 1.99; N 4.11 3.93 3.17; C 6.84 3.93 1.99; N 6.83 3.93 3.17; C -4.08 8.66 1.99; N -4.08 8.66 3.17; C -2.71 6.29 1.99; N -2.72 6.30 3.17; C -1.35 8.66 1.99; N -1.35 8.66 3.17; C 2.74 1.57 1.99; N 2.74 1.57 3.17"}}], "denser_layers": "With 17 copies PET-MAD's relaxations left no such layer: two copies came within bonding distance (32 starts). DFT didn't try that count. So the last row is where the search ended, and a real layer may saturate before or after it.", "whether_the_methods_agree_on_further_copies": {"margin_eV": 0.05, "on_each_member's_sign": {"agree": 10, "disagree": 0}, "on_each_pair's_order": {"agree": 43, "disagree": 0, "too_close_to_tell": 2}}, "run_times": ["a search for a fragment's layers with the learned potential PET-MAD (132 atoms): 5,350 s on 16 vCPUs (AMD EPYC).", "anneals by molecular dynamics, and relaxations with a learned potential, and not DFT, 10 runs (98 to 128 atoms): 90 to 129 s each on one shared H100.", "relaxations with a learned potential, and not DFT, 10 runs (98 to 128 atoms): 2 to 3 s each on one shared H100.", "rev-vdW-DF2 relaxation of a slab in our DFT code, 41 runs (96 to 128 atoms): 56 to 343 s each on 16 vCPUs (AMD EPYC).", "rev-vdW-DF2 single point on a slab in our DFT code, with a search for lower electronic states, 12 runs (96 to 128 atoms): 30 to 639 s each on 16 vCPUs (AMD EPYC).", "r²SCAN+rVV10 single point on a slab in our DFT code, with a search for lower electronic states, 11 runs (96 to 128 atoms): 188 to 282 s each on 16 vCPUs (AMD EPYC).", "optB88-vdW single point on a slab in our DFT code, with a search for lower electronic states, 11 runs (96 to 128 atoms): 52 to 102 s each on 16 vCPUs (AMD EPYC).", "RPBE single point on a slab in our DFT code, with a search for lower electronic states, 11 runs (96 to 128 atoms): 39 to 104 s each on 16 vCPUs (AMD EPYC).", "rev-vdW-DF2 force constants of an adsorbate by finite differences in our DFT code, 10 runs (98 to 128 atoms): 231 to 438 s each on 16 vCPUs (AMD EPYC)."]}